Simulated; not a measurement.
{"formula": "Ca2PdCu", "space_group": "Fm-3m", "property": "plasma frequency and Fermi velocity", "method": {"name": "r²SCAN", "program": "The DFT code and BoltzTraP2 26.3.1", "known_error": "In our tests on 28 metals, its plasma frequencies missed the measured ones by 13% in the median and were mostly too high, most of all in the magnets Fe and FeSn, at 1.7 and 2.6 times the measured."}, "notes": ["BoltzTraP2 interpolated the bands from 220 irreducible k-points. The sums over the Fermi surface are at 300 K, without spin–orbit coupling. The plasma frequency is Drude's, unscreened. All electrons are taken to have one mean free path λ, which isn't calculated. Correlations that make electrons heavier are left out."], "caution": "The crystal's structure or ground state is in some doubt; see the notes after the results.", "values": {"plasma_frequency_eV": 5.68, "rms_fermi_velocity_1e5_m_per_s": 7.15, "resistivity_times_mean_free_path_1e-16_ohm_m2": 12.6}, "structure": {"cell": {"a": 7.042}, "sites": [["Ca", "8c", 0.25, 0.25, 0.25], ["Pd", "4a", 0, 0, 0], ["Cu", "4b", 0.5, 0.5, 0.5]], "relaxed_in": "r²SCAN", "starting_structure": "a calculated one from the Alexandria database"}, "ground_state": {"method": "r²SCAN", "program": "dft", "energy_above_hull_meV_per_atom": 93, "magnetic_order": "none"}, "notes_on_the_results": {"notes": ["On their own k-mesh, these sums have 0.53 states per eV and atom at the Fermi level.", "The remaining notes are on the crystal's structure and ground state.", "Another structure of this formula, one from OQMD in space group P2_1/m, lies 85 meV per atom below the crystal."]}, "run_times": {"this_property": ["r²SCAN single point with band energies, 5 runs (4 atoms, 8×8×8 k-mesh): from 10 s (bands at 220 k-points) to 21 s (bands at 320 k-points) on 4 vCPUs (Intel Xeon), summing to 72 s.", "BoltzTraP2, band interpolation and Boltzmann transport, 3 runs (4 atoms, 3 bands): from 8 s (84 irreducible k-points) to 11 s (45 irreducible k-points) on 4 vCPUs (AMD EPYC), summing to 29 s.", "Together these used 6.7 vCPU-minutes."]}}